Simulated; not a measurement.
{"formula": "C10H11Cl2NO2", "space_group": "Pc", "property": "band gap", "method": {"name": "HSE06, without phonons or spin–orbit coupling, but for the values that name the coupling", "program": "dft", "known_error": ""}, "notes": ["Coordinates of k are in the reciprocal axes of the conventional cell."], "structure": {"cell": {"a": 8.458, "b": 4.174, "c": 15.308, "beta": 106.71}, "sites": [["C", "2a", 0, 0.0004, 0], ["C", "2a", 0.0081, 0.0725, 0.0906], ["C", "2a", 0.1254, 0.2042, 0.4753], ["C", "2a", 0.1461, 0.0458, 0.6685], ["C", "2a", 0.6046, 0.4156, 0.8652], ["C", "2a", 0.6055, 0.4455, 0.5532], ["C", "2a", 0.7412, 0.2974, 0.9444], ["C", "2a", 0.742, 0.3639, 0.0345], ["C", "2a", 0.8681, 0.1136, 0.9296], ["C", "2a", 0.875, 0.2462, 0.1037], ["H", "2a", 0.0665, 0.3832, 0.4248], ["H", "2a", 0.1262, 0.0091, 0.7346], ["H", "2a", 0.1731, 0.2973, 0.6618], ["H", "2a", 0.2126, 0.3194, 0.5329], ["H", "2a", 0.4834, 0.3538, 0.8723], ["H", "2a", 0.4967, 0.4033, 0.0457], ["H", "2a", 0.6071, 0.3233, 0.3598], ["H", "2a", 0.5686, 0.2519, 0.5037], ["H", "2a", 0.6149, 0.3154, 0.8014], ["H", "2a", 0.6384, 0.3403, 0.6211], ["H", "2a", 0.8642, 0.0548, 0.86], ["O", "2a", 0.7526, 0.1683, 0.2179], ["O", "2a", 0.9746, 0.4574, 0.2499], ["N", "2a", 0.8677, 0.2948, 0.1976], ["Cl", "2a", 0.2502, 0.0285, 0.9192], ["Cl", "2a", 0.3384, 0.1607, 0.1744]], "relaxed_in": "r²SCAN+rVV10", "starting_structure": "a measured one from the Crystallography Open Database"}, "values": {"band_gap_eV": 3.37, "gap_type": "direct", "valence_top_at": "zone-boundary point k = (0, 0.5, 0)", "conduction_bottom_at": "zone-boundary point k = (0, 0.5, 0)", "least_direct_gap_eV": 3.37, "band_gap_with_spin_orbit_eV": 3.37}, "ground_state": {"method": "r²SCAN+rVV10", "program": "dft", "energy_above_hull_meV_per_atom": 353, "band_gap_eV": 2.43, "magnetic_order": "none"}, "notes_on_the_results": {"notes": ["Spin–orbit coupling doesn't change the gap in r²SCAN on this structure, and so is taken not to change HSE06's.", "The remaining notes are on the crystal's structure and ground state.", "Its volume ends 9% smaller and its cell's b ends 8% shorter than in the measured structure from which it began. The calculation leaves out thermal and zero-point expansion."]}, "run_times": {"this_property": ["HSE06 single point with band energies (52 atoms, 18 k-points, bands at 6 k-points): 29 s on 16 vCPUs (AMD EPYC).", "r²SCAN single point, 2 runs (52 atoms): 9 s (18 k-points) and 19 s (80 k-points) on 16 vCPUs (AMD EPYC).", "r²SCAN single point with band energies, 2 runs (52 atoms, 18 k-points): 8 s (bands at 5 k-points) and 20 s (bands at 55 k-points) on 16 vCPUs (AMD EPYC).", "r²SCAN+SOC single point with band energies (52 atoms, 18 k-points, with a search for the band edges over many further k-points): 1.8 min on 16 vCPUs (AMD EPYC).", "Together these used 52 vCPU-minutes.", "Of these, the runs added for a study of the band edges with spin–orbit coupling (methods run: r²SCAN, r²SCAN+SOC) used 44 vCPU-minutes.", "A calculation may also rest on runs that weren't added for it."]}}